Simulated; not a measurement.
{"formula": "La3Co4Sn13", "space_group": "Pm-3n", "property": "Bader charges", "method": {"name": "r²SCAN, with Bader's analysis of the density", "program": "our DFT code", "known_error": "In our tests on over 100 crystals, our DFT code's and VASP's mean charges of an element differed by 0.01 e in the median, and by about 0.3 e at most, in perchlorates, where our DFT code's match a calculation with all the electrons."}, "notes": ["Sites are numbered by element in the order of the structure's list, and are given only where an element's atoms differ by 0.05 e or more.", "A Bader charge is not an oxidation state: in a salt it's usually smaller, and in an alloy it also counts how the atoms share the space.", "Our own script averages the atoms' charges, and gives any maximum of the density on a bond between two like atoms of a non-metal or metalloid to those atoms.", "Electrons between the atoms, as in an electride, count as an atom's unless the density has a maximum there.", "The values leave out spin–orbit coupling.", "The remaining notes are on the crystal's structure and ground state.", "r²SCAN puts the magnetic metals Cr, Fe and Co too low in energy beside many of their compounds, so one that has been made can seem unstable, most of all where that element is among its competing phases. r²SCAN puts grey tin, the reference for Sn, about 0.1 eV per atom too far below white tin, the metal (against the real difference in Mehl et al., arXiv:2010.07168). So a metal's formation energy can be about 0.1 eV too high for each Sn atom, as our fit to measured intermetallics also finds, with a wide scatter. That changes its energy above the hull only where elemental Sn is a competing phase."], "values": {"mean_charges_e": {"La": 1.41, "Co": -0.53, "Sn": -0.16}, "charges_of_unlike_sites_e": {"Sn1": -0.25, "Sn2": -0.15}, "mean_basin_volumes_Å3": {"La": 22.1, "Co": 15.4, "Sn": 24.6}}, "structure": {"cell": {"a": 9.64}, "sites": [["La", "6c", 0.25, 0, 0.5], ["Co", "8e", 0.25, 0.25, 0.25], ["Sn", "2a", 0, 0, 0], ["Sn", "24k", 0, 0.1578, 0.301]], "relaxed_in": "r²SCAN", "starting_structure": "a measured one from the Crystallography Open Database"}, "ground_state": {"method": "r²SCAN", "program": "our DFT code", "energy_above_hull_meV_per_atom": 25, "magnetic_order": "none"}, "run_times": {"this_property": ["Our DFT code, r²SCAN single point with Bader charges (40 atoms, 5×5×5 k-mesh): 49 s on 16 vCPUs (AMD EPYC)."]}}